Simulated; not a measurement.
{"formula": "Ag2MnTeO6", "space_group": "R3", "property": "refractive index and optical absorption", "method": {"name": "r²SCAN+U by independent particles, moved to HSE06's gap, without excitons, local fields, phonons or spin–orbit coupling", "program": "dft", "known_error": "We have no test on magnets, and in our tests on 54 other crystals with direct gaps over 1.2 eV, it missed the refractive index measured below the gap by 3% on average."}, "notes": ["In a magnet one shift for all transitions is crude, and those within an ion's own shell, which colour many such crystals, are missing. If p, d or f levels of Te form a band edge, spin–orbit coupling mixes them, which can brighten a weak or forbidden transition, though not one that parity forbids.", "Spin–orbit coupling, which is left out, narrows the band gap by an estimated 0.05 eV, and may move the onsets by as much.", "The onsets share the error of HSE06's gap. In our tests on 44 magnetic insulators of 3d metals, HSE06 missed the measured gap, mostly an edge of absorption, by 0.7 eV on average, and was usually too wide.", "The remaining notes are on the crystal's structure and ground state.", "In our tests on oxides, the gap in r²SCAN with a U missed measured ones by 0.5 eV on average, and was about as often too wide as too narrow.", "r²SCAN+U can choose the wrong magnetic order, or give one to a crystal that really has none."], "structure": {"cell": {"a": 5.124, "c": 16.826}, "sites": [["Ag", "3a", 0, 0, 0], ["Ag", "3a", 0, 0, 0.2869], ["Mn", "3a", 0, 0, 0.4794], ["Te", "3a", 0, 0, 0.8074], ["O", "9b", 0.008, 0.3844, 0.0794], ["O", "9b", 0.0498, 0.7148, 0.5409]], "relaxed_in": "r²SCAN+U (U = 1.7 eV on Mn)", "starting_structure": "a calculated one, made by putting other elements into a structure from the Materials Project or the Crystallography Open Database and relaxing it with the learned potential PET-OMat"}, "values": {"refractive_index_at_long_wavelengths": 2.32, "electronic_permittivity": 5.38, "refractive_index_at_589_nm": 2.53, "refractive_index_at_589_nm_by_polarisation": {"across c": 2.55, "along c": 2.51}, "birefringence_at_long_wavelengths": 0.035, "birefringence_at_589_nm": 0.037, "abbe_number": null, "onset_of_direct_absorption_at_1_per_μm_eV": 2.71, "onset_above_band_gap_eV": 0.22, "onset_of_direct_absorption_at_10_per_μm_eV": 2.76, "direct_absorption_at_589_nm_per_μm": 0, "efficiency_of_an_ideal_solar_cell_0.5_μm_thick_by_direct_absorption_percent": 8.1}, "ground_state": {"method": "r²SCAN+U", "program": "dft", "energy_above_hull_meV_per_atom": 0, "magnetic_order": "ferromagnetic"}, "notes_on_the_results": {"notes": ["Every transition is moved up by 1.08 eV, which makes the least direct gap 2.59 eV, as in HSE06. The band gap in HSE06 is 2.49 eV, and without a phonon or the flip of a spin nothing is absorbed between the two.", "The transition across r²SCAN+U's least direct gap, at Γ, is weak: its Kane energy 2|p|²/m is 0.15 eV, as a mean over polarisations (0.22 across c and 0.00 along c). That is summed over the 2 transitions within about 0.03 eV of the lowest. The first transition at that point whose mean Kane energy is 1 eV or more lies 1.72 eV higher.", "The polarisations' onsets lie close together: their spread, from where one reaches 1 per μm to where all do, is 0.01 eV.", "Up to 10 eV, the mean ε₂, smoothed, has peaks of 5.2 at 3.3 eV, 4.3 at 4.7 eV and 4.1 at 6.2 eV.", "The mean index rises by 0.3110 from 656 to 486 nm, for an Abbe number of 4.9, which doesn't count, since the crystal absorbs at or near those wavelengths.", "Sunlight (AM1.5G) offers 6.3 mA/cm² above the band gap of 2.49 eV, of which a film 500 nm thick on a mirror, with no reflection at its front, absorbs 4.0 by direct transitions. With only the radiative loss of a perfect absorber with that gap, a film's efficiency would be 8.1%."]}, "run_times": {"this_property": ["HSE06 single point with band energies (10 atoms, 4×4×4 k-mesh, bands at 3 k-points, spin-polarised): 89 s on 16 vCPUs (Intel Xeon).", "r²SCAN+U single point with independent-particle optics, 2 runs (10 atoms, 8×8×8 k-mesh, spin-polarised): 39 s (1 k-point for the optics, 20 empty bands) and 4.9 min (34 empty bands) on 16 vCPUs (AMD EPYC).", "Together these used 1.9 vCPU-hours."]}}